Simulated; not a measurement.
{"material": "amorphous Pr₀.₇Be₀.₃O₁.₃₅ on InGaAs₂", "family": "amorphous insulators on silicon, germanium and other cubic channels", "design": {"channel": "InGaAs2", "host": "Pr", "guest": "Be", "share": 0.3, "nitrogen": 0}, "what": "one cell of amorphous Pr₀.₇Be₀.₃O₁.₃₅", "formula": "Be13Pr30O58", "method": "Quenched from the melt with the learned potential PET-MAD, which also gave the vibrations, and relaxed with its cell in r²SCAN (our DFT code). The gap with vibrations is from one snapshot, so its difference from the gap at rest is noisy. A gap is at Γ. It passes over one filled level for every 20 anions, and up to as many empty ones that are spread over fewer than ten atoms. The optical permittivity is from r²SCAN in VASP.", "check_against_measurements": {"summary": "This method failed its check, against internal photoemission from one group on 12 channels and photoemission from seven groups on silicon. Between channels, a change in the insulator's conduction edge over the channel's valence edge was 0.68 eV off (root mean square), where 0.5 was allowed and predicting no change gives 0.70. A change of insulator was 0.69 eV off for electrons, against 0.64, and 0.87 for holes, against 0.92. Without silica, both were about twice as far off as predicting no change. Against internal photoemission, the conduction edges of insulators other than silica lay 0.5 eV too low on silicon, on average, and 0.5 eV too high on germanium. Barriers for holes were 0.7 eV too high on average, and Al₂O₃'s and HfO₂'s on silicon 0.9 to 2.3 eV too high. Nine of the alloy channels weren't compared, SiGe among them. The channel's gap, which the barrier for electrons subtracts, is unchecked, as are the density, the permittivity and the bonds.", "properties": {}}, "known_limit": "Where our DFT code holds a lanthanide's 4f shell in the core, it uses pslibrary's PAW files with an added f projector. That projector was set by agreement with VASP, so a repeat in VASP isn't wholly independent.", "caveats": ["The learned potential treated Pr as La. DFT has Pr with its 4f shell in the core, so the edges leave out any 4f levels.", "By our own rule, a cell is partly crystallised if its cations' strongest Bragg peak is over half a perfect crystal's. Glassy ones have 0.15 to 0.4 of it, and some lie between.", "The hybrid's gaps of these glasses can miss those of real films by about 2 eV either way. Silica's is 9.9 eV against a measured 8.9 (Afanas'ev and Stesmans, 2000)."], "quench_ps": 14.1, "partly_crystallised": false, "density_g_cm3": 5.794, "optical_permittivity_zz": 3.903, "gap_ev": {"r2scan": 3.74, "hse06": 4.721, "dielectric_dependent_pbe0": 5.514, "dielectric_dependent_pbe0_with_vibrations": 5.261}, "cations": {"Be": {"anions_around": 3.615, "median_bond_angstrom": 1.608}, "Pr": {"anions_around": 6.5, "median_bond_angstrom": 2.439}}, "largest_force_left_ev_angstrom": 0.054, "structure_from_learned_potential": {"lattice_angstrom": [[11.548, 0.0, 0.0], [0.0, 11.548, 0.0], [0.0, 0.0, 11.548]], "sites_fractional": [["Be", 0.6834, 0.169, 0.5386], ["Be", 0.4841, 0.6616, 0.5412], ["O", 0.2783, 0.9211, 0.4777], ["Pr", 0.4454, 0.3401, 0.3063], ["Pr", 0.6581, 0.2892, 0.7683], ["O", 0.465, 0.7873, 0.269], ["O", 0.4174, 0.6742, 0.656], ["Pr", 0.2224, 0.8145, 0.9045], ["O", 0.2784, 0.4628, 0.3425], ["O", 0.154, 0.0168, 0.944], ["Be", 0.8219, 0.4666, 0.9964], ["O", 0.9786, 0.0288, 0.1146], ["O", 0.3851, 0.156, 0.388], ["Pr", 0.4877, 0.8664, 0.0907], ["Pr", 0.5637, 0.7164, 0.7927], ["Be", 0.7, 0.7918, 0.485], ["Pr", 0.3703, 0.4735, 0.7335], ["Pr", 0.085, 0.4023, 0.2227], ["O", 0.4686, 0.558, 0.8881], ["O", 0.7594, 0.1311, 0.65], ["Be", 0.2972, 0.9729, 0.6061], ["O", 0.639, 0.9177, 0.5164], ["O", 0.9839, 0.1618, 0.5919], ["O", 0.7131, 0.8796, 0.0441], ["O", 0.2315, 0.096, 0.6227], ["Pr", 0.9491, 0.668, 0.3868], ["O", 0.7376, 0.3692, 0.95], ["O", 0.9781, 0.0067, 0.3478], ["Be", 0.8065, 0.5123, 0.1854], ["O", 0.4036, 0.2893, 0.1115], ["Pr", 0.0812, 0.0534, 0.7513], ["Pr", 0.9436, 0.7259, 0.738], ["O", 0.9772, 0.2279, 0.2517], ["Pr", 0.4683, 0.965, 0.3884], ["Pr", 0.3011, 0.6479, 0.239], ["O", 0.1004, 0.3033, 0.0345], ["O", 0.7249, 0.7952, 0.3461], ["O", 0.7205, 0.5715, 0.1007], ["O", 0.8411, 0.3445, 0.6343], ["Pr", 0.5781, 0.1624, 0.0893], ["Pr", 0.1474, 0.1189, 0.4348], ["O", 0.154, 0.5579, 0.1142], ["O", 0.2414, 0.8928, 0.709], ["O", 0.6202, 0.3324, 0.205], ["Pr", 0.5506, 0.4548, 0.039], ["Pr", 0.8533, 0.9801, 0.5206], ["O", 0.1841, 0.3074, 0.4829], ["O", 0.5708, 0.0077, 0.2164], ["O", 0.9051, 0.5469, 0.9223], ["Pr", 0.1023, 0.4938, 0.9307], ["Pr", 0.107, 0.8782, 0.2123], ["O", 0.7679, 0.7501, 0.8305], ["Pr", 0.7827, 0.9555, 0.2244], ["Pr", 0.7579, 0.5307, 0.5669], ["O", 0.7379, 0.1323, 0.4241], ["O", 0.4341, 0.8344, 0.8933], ["Pr", 0.0526, 0.3997, 0.6181], ["O", 0.7672, 0.1512, 0.1592], ["O", 0.2716, 0.8113, 0.1063], ["Be", 0.3442, 0.5127, 0.4692], ["O", 0.6345, 0.4386, 0.4328], ["O", 0.586, 0.2538, 0.5615], ["O", 0.4459, 0.0079, 0.61], ["O", 0.9559, 0.5773, 0.6056], ["O", 0.4149, 0.0483, 0.0211], ["O", 0.4691, 0.5386, 0.195], ["O", 0.9347, 0.0831, 0.896], ["Be", 0.8667, 0.2146, 0.6248], ["Pr", 0.7728, 0.9664, 0.8488], ["Pr", 0.3805, 0.2212, 0.5832], ["Pr", 0.7791, 0.2943, 0.3158], ["O", 0.8877, 0.4277, 0.1222], ["O", 0.6314, 0.1149, 0.892], ["O", 0.8311, 0.7672, 0.5408], ["Pr", 0.8522, 0.7252, 0.0278], ["O", 0.9934, 0.8547, 0.9463], ["O", 0.1859, 0.395, 0.7727], ["O", 0.4258, 0.4148, 0.5231], ["O", 0.9332, 0.7801, 0.208], ["O", 0.8117, 0.5343, 0.3152], ["Pr", 0.9056, 0.2241, 0.038], ["Be", 0.5629, 0.395, 0.5419], ["Be", 0.1832, 0.4424, 0.4399], ["Pr", 0.2469, 0.1594, 0.0659], ["O", 0.4514, 0.2681, 0.7752], ["O", 0.1417, 0.7356, 0.365], ["O", 0.614, 0.6852, 0.5254], ["O", 0.1629, 0.0845, 0.2337], ["O", 0.2305, 0.5244, 0.5505], ["O", 0.6023, 0.9175, 0.7448], ["Be", 0.0142, 0.0976, 0.2332], ["Be", 0.5669, 0.9456, 0.622], ["O", 0.9366, 0.9272, 0.6973], ["Be", 0.0137, 0.9897, 0.9824], ["Pr", 0.2364, 0.7356, 0.5588], ["Pr", 0.608, 0.6328, 0.3116], ["Pr", 0.4544, 0.0352, 0.8253], ["O", 0.1348, 0.6615, 0.809], ["O", 0.6011, 0.4629, 0.6678], ["O", 0.4029, 0.634, 0.439], ["O", 0.0511, 0.4752, 0.4058]]}, "structure_after_r2scan": {"lattice_angstrom": [[11.157, 0.138, -0.082], [0.138, 11.566, 0.112], [-0.082, 0.112, 11.714]], "sites_fractional": [["Be", 0.6812, 0.1699, 0.542], ["Be", 0.4886, 0.6593, 0.5426], ["O", 0.2803, 0.9254, 0.4771], ["Pr", 0.4498, 0.3444, 0.3118], ["Pr", 0.6616, 0.284, 0.7703], ["O", 0.4584, 0.7945, 0.2745], ["O", 0.4217, 0.676, 0.6542], ["Pr", 0.2213, 0.8161, 0.9048], ["O", 0.2714, 0.4666, 0.3421], ["O", 0.162, 0.0202, 0.9354], ["Be", 0.8098, 0.4682, 0.0026], ["O", 0.9891, 0.0357, 0.1085], ["O", 0.3872, 0.1627, 0.3893], ["Pr", 0.4862, 0.8721, 0.0941], ["Pr", 0.56, 0.7188, 0.8006], ["Be", 0.7059, 0.7917, 0.487], ["Pr", 0.3734, 0.4752, 0.7275], ["Pr", 0.0859, 0.4075, 0.2198], ["O", 0.4615, 0.5562, 0.8856], ["O", 0.7588, 0.126, 0.6518], ["Be", 0.2977, 0.9756, 0.6047], ["O", 0.6402, 0.9153, 0.5216], ["O", 0.9829, 0.1546, 0.5802], ["O", 0.7113, 0.8718, 0.0427], ["O", 0.2268, 0.097, 0.6181], ["Pr", 0.9409, 0.6735, 0.3805], ["O", 0.7317, 0.3633, 0.9535], ["O", 0.9742, 0.0035, 0.3415], ["Be", 0.7964, 0.5103, 0.1837], ["O", 0.4007, 0.2921, 0.1144], ["Pr", 0.0806, 0.0473, 0.7449], ["Pr", 0.9438, 0.7238, 0.7312], ["O", 0.996, 0.2249, 0.2615], ["Pr", 0.4727, 0.9708, 0.3906], ["Pr", 0.2984, 0.6499, 0.2397], ["O", 0.1002, 0.3067, 0.0359], ["O", 0.7298, 0.8014, 0.3504], ["O", 0.7215, 0.5643, 0.0815], ["O", 0.8441, 0.3369, 0.6433], ["Pr", 0.5806, 0.1649, 0.0911], ["Pr", 0.1448, 0.1235, 0.4295], ["O", 0.1573, 0.5601, 0.1096], ["O", 0.2356, 0.8918, 0.7041], ["O", 0.623, 0.3332, 0.2033], ["Pr", 0.5396, 0.454, 0.0432], ["Pr", 0.8528, 0.9812, 0.5161], ["O", 0.1824, 0.3112, 0.4828], ["O", 0.5733, 0.0094, 0.2171], ["O", 0.9092, 0.5348, 0.9323], ["Pr", 0.1099, 0.4924, 0.9296], ["Pr", 0.1104, 0.878, 0.2147], ["O", 0.7705, 0.7441, 0.8325], ["Pr", 0.7871, 0.9495, 0.2166], ["Pr", 0.7591, 0.5197, 0.5658], ["O", 0.7337, 0.1369, 0.4282], ["O", 0.4336, 0.8369, 0.8993], ["Pr", 0.0549, 0.3927, 0.6199], ["O", 0.7763, 0.1505, 0.1653], ["O", 0.2697, 0.8102, 0.1035], ["Be", 0.3377, 0.5141, 0.4681], ["O", 0.6322, 0.4315, 0.4319], ["O", 0.584, 0.2556, 0.5681], ["O", 0.4452, 0.0134, 0.6125], ["O", 0.9536, 0.5677, 0.615], ["O", 0.4174, 0.0522, 0.0215], ["O", 0.4699, 0.5431, 0.1988], ["O", 0.9355, 0.0936, 0.8913], ["Be", 0.8664, 0.2075, 0.6249], ["Pr", 0.7801, 0.9619, 0.8511], ["Pr", 0.3756, 0.2231, 0.5827], ["Pr", 0.789, 0.2908, 0.3131], ["O", 0.8813, 0.4176, 0.1358], ["O", 0.6374, 0.1148, 0.8981], ["O", 0.8435, 0.7679, 0.5384], ["Pr", 0.8596, 0.7192, 0.023], ["O", 0.9899, 0.8642, 0.9429], ["O", 0.1885, 0.3914, 0.7709], ["O", 0.4208, 0.4147, 0.5236], ["O", 0.9318, 0.7792, 0.2007], ["O", 0.7982, 0.545, 0.3073], ["Pr", 0.9044, 0.2289, 0.0351], ["Be", 0.5607, 0.3917, 0.5434], ["Be", 0.1718, 0.4466, 0.4377], ["Pr", 0.244, 0.1557, 0.0707], ["O", 0.4497, 0.2617, 0.7737], ["O", 0.141, 0.7369, 0.3657], ["O", 0.6216, 0.6824, 0.5228], ["O", 0.1747, 0.0716, 0.2365], ["O", 0.2212, 0.5289, 0.5463], ["O", 0.6035, 0.9182, 0.7483], ["Be", 0.0201, 0.0949, 0.2311], ["Be", 0.5683, 0.9477, 0.6263], ["O", 0.9334, 0.9248, 0.6959], ["Be", 0.0191, 0.9986, 0.9766], ["Pr", 0.2383, 0.7404, 0.5549], ["Pr", 0.6019, 0.6389, 0.3205], ["Pr", 0.4565, 0.0416, 0.8277], ["O", 0.1354, 0.6628, 0.8121], ["O", 0.5984, 0.4602, 0.668], ["O", 0.404, 0.6324, 0.4406], ["O", 0.0349, 0.4761, 0.4001]]}, "run_times": ["r²SCAN and HSE06 on the channel's crystal in our DFT code (8 atoms): 279 s on 16 vCPUs (AMD EPYC).", "melt, quench and vibrations of the glass with PET-MAD, 6 runs (101 atoms): 842 to 1,648 s each on 4 vCPUs (AMD EPYC, Intel Xeon).", "r²SCAN relaxation of the glass in our DFT code, 6 runs (101 atoms): 229 to 1,074 s each on 16 vCPUs (AMD EPYC, Intel Xeon).", "levels of the glass in our DFT code, once with HSE06 and twice with dielectric-dependent PBE0, 6 runs (101 atoms): 242 to 368 s each on 16 vCPUs (Intel Xeon).", "melt and quench of the insulator on the channel with PET-MAD, 10 runs (241 atoms): 451 to 1,499 s each on 16 vCPUs (AMD EPYC, Intel Xeon).", "r²SCAN relaxation of the stack in our DFT code, 10 runs (241 atoms): 397 to 1,358 s each on 16 vCPUs (AMD EPYC, Intel Xeon)."]}